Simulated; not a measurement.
{"step": "Ni(iPr-dad)* → Ni* + iPr-dad*", "abbreviations": {"iPr-dad": "1,4-diisopropyl-1,4-diazabutadiene, C8H16N2"}, "face": "NiSi(111)", "about": "Part of a network of reactions for the thermal atomic layer deposition of NiSi on itself. The slab was cut from the crystal at rev-vdW-DF2's lattice (a = 5.156, b = 3.364, c = 5.600 Å), and is 8.2 Å thick, with its lowest 57% of atoms held and Ni and Si outermost. In rev-vdW-DF2 it had the lowest surface energy, by only 1 to 3%, of 39 endings of 9 low-index faces that aren't polar, each in its smallest cell, at chemical potentials midway between those of the film's equilibria with its two neighbouring solids. In rev-vdW-DF2's tests of this slab with Cl, CO and an adatom, a finer k-mesh than the energies' moved an energy of adsorption by up to 0.01 eV (0.8%), a wider cell (where the site was the same) by 0.009 eV (0.7%), and more held layers by 0.03 eV (2.3%), where the percentages are of those energies' mean size.", "method": "Plane-wave PAW DFT in our DFT code. rev-vdW-DF2 made the structures and vibrations, from starts that learned potentials proposed, and r²SCAN+rVV10, optB88-vdW and RPBE are single points on those structures. optB88-vdW is close kin to rev-vdW-DF2, so their agreement shows little, and RPBE has no dispersion, so it binds large fragments too weakly. A star marks what is adsorbed. Each fragment is alone in its cell on a clean face, where a film that grows is crowded and rough. Energies are electronic, with no zero-point energy unless they say so. The slab is Ni56Si64, with its lowest 68 atoms held, in a cell of 1.54 nm² by 27.5 Å, with a dipole correction. Its k-mesh is 2×2 shifted for structures and 3×3 shifted for energies, which are extrapolated from a Gaussian smearing of 0.2 eV. Each energy had a search for lower electronic states. rev-vdW-DF2's also tested for a magnet, and the other methods have spin only where it found one. Wavenumbers are with the slab held still, so by the reduced mass the stretch of a bond to one of its atoms is too low, by up to about half where that atom is much the lighter. Reactants and products are each at their lowest found, and apart, from runs that aren't among those timed here. Atoms count as bonded within 1.22 times the sum of their covalent radii plus 0.1 Å, and hollows of different stacking aren't told apart.", "search": "The learned potential PET-MAD began 32 scans, and refined the lowest, which it also tried at 24 other places. Another learned potential climbed from 32 copies of the lowest tops. A second search began from a low pose of Ni(iPr-dad)* that DFT had relaxed. DFT tried 5 of the lowest paths, and a lower one may exist. Moves between sites and conformers are taken to be faster than the step. One calculator jumped between all these structures, which is the likely cause of any warning on its trajectory's energy.", "known_errors": ["Against 15 barriers of small molecules on Ru, Rh, Ir and NiAl, derived from measurements (three are those of functionals that match molecular beams, one of them RPBE), the mean absolute error was 0.41 eV (46% of the mean size) in rev-vdW-DF2, 0.50 (55%) in r²SCAN+rVV10, 0.35 (39%) in optB88-vdW and 0.16 (18%) in RPBE. On average rev-vdW-DF2 put the 7 from the gas 0.56 eV (77%) too low, the 5 splittings on the surface 0.29 eV (31%) too low and the 3 recombinations 0.28 eV (22%) too high. In rev-vdW-DF2, 29 differences between them of over 0.2 eV (0.87 on average) were 58% off, and 86% had the right sign. So rev-vdW-DF2 missed our pass mark (0.2 eV and 25%, with differences under 50% off and 85% right in sign). RPBE met it. Trends between faces are barely tested. No measured case had a halogen, a precursor or a large ligand, or was on Mo or a silicide.", "In all 26 whole reactions that were checked against tabulated enthalpies (of metal halides, carbonyls and RuO₄), all four methods put the way from the gaseous precursor to the film too far uphill, by a mean 1.6 to 1.9 eV a molecule (47% to 57% of the mean size). Their spread doesn't show this error, and how it's shared among the steps is unknown.", "A random 162 steps were searched again on PET-MAD alone, about three times as hard and from another seed. In rev-vdW-DF2 its top was over 0.1 eV lower (about 14% of a typical barrier) in 24, and that much higher in 11. Only 10 of the lower ones were converged saddles that lead to the products, and those were at most 0.5 eV lower.", "As a test of the program alone, VASP made r²SCAN+rVV10 single points on the same structures for 1099 steps of smaller fragments without spin. Its barriers differed from our DFT code's by a mean 0.004 eV (0.6% of their mean size), and by at most 0.03."], "outcome": "The top is a saddle that was converged on DFT's forces, with a negative curvature along its mode. DFT relaxations from its two sides gave the structures before and after it. Those could stop at 0.05 eV/Å, so either may be a shelf and no true minimum.", "top_above_the_reactants_eV": {"rev-vdW-DF2": 0.92, "r²SCAN+rVV10": 0.99, "optB88-vdW": 0.9, "RPBE": 1.01, "range": "0.11 eV, 12% of their mean size (0.09 eV without RPBE)"}, "reaction_energy_eV": {"rev-vdW-DF2": -0.52, "r²SCAN+rVV10": -0.65, "optB88-vdW": -0.47, "RPBE": -0.43, "range": "0.22 eV, 43% of their mean size (0.18 eV without RPBE)", "signs": "agree"}, "rates": {"about": "By transition-state theory, at kT/h over the highest in free energy of the top and the two sides, with no tunnelling, diffusion or count of equivalent paths. Where two fragments meet, a constant is per site, and is to be multiplied by both coverages. The adsorbate's atoms vibrate harmonically on a rigid slab, with imaginary modes and those under 50 cm⁻¹ raised to that, which understates the entropy of what is loosely bound.", "°C": [200, 300, 400], "forward": {"rev-vdW-DF2_zero_point_change_to_the_top_eV": 0.0, "rev-vdW-DF2_prefactor_over_the_top_at_300_°C_per_s": "1.3e+12", "log10_rate_constant_per_s": {"rev-vdW-DF2": [2.4, 4.1, 5.3], "r²SCAN+rVV10": [1.6, 3.5, 4.7], "optB88-vdW": [2.5, 4.2, 5.4], "RPBE": [1.4, 3.3, 4.6], "range": [1.1, 0.9, 0.8], "range_without_RPBE": [0.9, 0.7, 0.7]}}, "backward": {"rev-vdW-DF2_zero_point_change_to_the_top_eV": 0.01, "rev-vdW-DF2_prefactor_over_the_top_at_300_°C_per_s": "1.1e+13", "log10_rate_constant_per_s": {"rev-vdW-DF2": [-2.4, 0.3, 2.3], "r²SCAN+rVV10": [-4.5, -1.4, 0.8], "optB88-vdW": [-1.7, 0.9, 2.8], "RPBE": [-2.4, 0.3, 2.3], "range": [2.8, 2.3, 2.0], "range_without_RPBE": [2.8, 2.3, 2.0]}}}, "in_rev-vdW-DF2": {"apart": {"Ni(iPr-dad)*": "Ni to 2 Ni and 3 Si; N to 1 Si (×2)", "Ni*": "Ni to 3 Ni and 3 Si", "iPr-dad*": "N to 1 Si; C to 1 Si (×2); N to 1 Ni and 1 Si"}, "along_the_path": {"before": {"eV_against_the_top_on_the_structures_mesh": -0.75, "parting_Ni1–C13_Å": 2.06, "bonded": "Ni to 2 Ni and 3 Si; N to 2 Si; N to 1 Si"}, "top": {"eV_against_the_top_on_the_structures_mesh": 0.0, "parting_Ni1–C13_Å": 3.42, "bonded": "Ni to 3 Ni and 3 Si; N to 2 Si; N to 1 Si"}, "after": {"eV_against_the_top_on_the_structures_mesh": -0.36, "parting_Ni1–C13_Å": 3.86, "bonded": "Ni to 5 Ni and 4 Si; N to 2 Si; N to 1 Si"}}, "at_the_top": {"bonds_to_the_slab_Å": {"Ni1–Si(s)": [2.14, 2.2, 2.41], "Ni1–Ni(s)": [2.31, 2.37, 2.44], "N12–Si(s)": [1.99, 2.0], "N17–Si(s)": [1.78]}, "own_bonds_Å": {"C2–C6": 1.53, "C6–C8": 1.53, "C6–N12": 1.53, "N12–C13": 1.44, "C13–C15": 1.35, "C15–N17": 1.38, "N17–C18": 1.49, "C18–C20": 1.53, "C18–C24": 1.53}, "bader_charge_e": -1.89, "bader_charges_e": {"Ni1": -0.44, "C2": 0.01, "C6": 0.26, "C8": 0.01, "N12": -1.47, "C13": 0.25, "C15": 0.41, "N17": -1.41, "C18": 0.32, "C20": 0.02, "C24": 0.02}, "work_function_eV": {"clean": 4.92, "with_it": 4.05}, "d_band_centre_of_the_bonded_atoms_when_clean_eV": -2.14, "largest_move_of_a_slab_atom_Å": 0.59, "wavenumbers_cm-1": "38 66 68 78 91 96 130 145 176 188 200 215 231 237 244 254 256 293 302 330 386 412 420 468 521 555 637 686 731 808 847 885 896 901 910 921 926 927 973 1059 1097 1111 1112 1144 1153 1181 1288 1293 1309 1330 1346 1350 1359 1368 1370 1403 1422 1426 1427 1431 1443 1446 1449 1451 1631 2893 2909 2933 2933 2937 2939 2999 3003 3004 3007 3008 3010 3012 3012 3024 3095", "structure_Å": "Ni1 0.00 0.00 -0.36; C2 -3.39 -3.35 3.02; H3 -3.01 -4.20 2.43; H4 -4.39 -3.63 3.40; H5 -2.72 -3.19 3.88; C6 -3.51 -2.09 2.18; H7 -4.24 -2.29 1.37; C8 -4.03 -0.90 2.99; H9 -5.10 -1.06 3.18; H10 -3.53 -0.81 3.96; H11 -3.94 0.04 2.44; N12 -2.19 -1.82 1.45; C13 -1.21 -1.51 2.46; H14 -1.63 -0.92 3.27; C15 0.11 -1.77 2.60; H16 0.51 -1.41 3.55; N17 1.03 -2.40 1.79; C18 2.10 -3.13 2.53; H19 2.74 -3.58 1.75; C20 1.51 -4.25 3.38; H21 0.87 -3.85 4.18; H22 0.90 -4.92 2.75; H23 2.31 -4.84 3.84; C24 3.01 -2.18 3.33; H25 3.86 -2.76 3.73; H26 3.41 -1.39 2.69; H27 2.48 -1.72 4.18; Ni(s) -0.51 -1.94 -1.61; Ni(s) 1.96 -0.38 -1.51; Si(s) 1.29 1.78 -0.53; Si(s) -2.05 -0.32 0.15; Ni(s) -1.36 2.02 -0.19; Si(s) 1.18 -2.06 0.04; Si(s) -1.98 -3.01 -0.13"}}, "notes": ["Whatever has over nine atoms other than H is in a wider cell than the rest. Each energy is taken against its own cell's clean slab."], "doubts": ["Some of these results are doubtful; see the notes after them."], "notes_on_the_results": {"doubts": ["iPr-dad* moves an atom of the slab by 0.82 Å, so it doesn't simply lie on the face as that was cut.", "On a rigid slab the saddle has no imaginary mode, so its lowest one is left out of the rates."]}, "run_times": ["a search for a fragment's poses with the learned potential PET-MAD (147 atoms): 1,850 s on 16 vCPUs (Intel Xeon).", "a search for a step's saddles with the learned potential PET-MAD, 2 runs (147 atoms): 2,798 to 7,024 s each on 16 vCPUs (Intel Xeon).", "rev-vdW-DF2 search for a saddle and its ends in our DFT code, with the learned potential PET-MAD choosing the steps, 3 runs (147 atoms): 1,031 to 1,821 s each on 16 vCPUs (AMD EPYC).", "rev-vdW-DF2 relaxation of a slab in our DFT code (120 atoms): 55 s on 16 vCPUs (AMD EPYC).", "rev-vdW-DF2 single point on a slab in our DFT code, with a search for lower electronic states, 3 runs (120 to 147 atoms): 36 to 804 s each on 16 vCPUs (AMD EPYC).", "r²SCAN+rVV10 single point on a slab in our DFT code, with a search for lower electronic states, 2 runs (120 to 147 atoms): 214 to 357 s each on 16 vCPUs (AMD EPYC, Intel Xeon).", "optB88-vdW single point on a slab in our DFT code, with a search for lower electronic states, 2 runs (120 to 147 atoms): 69 to 111 s each on 16 vCPUs (AMD EPYC).", "RPBE single point on a slab in our DFT code, with a search for lower electronic states, 2 runs (120 to 147 atoms): 54 to 141 s each on 16 vCPUs (AMD EPYC, Intel Xeon).", "searches for saddles and their ends with a learned potential, and not DFT (147 atoms): 16 s on one shared H100.", "rev-vdW-DF2 force constants of an adsorbate by finite differences in our DFT code, 5 runs (147 atoms): 1,081 to 2,046 s each on 16 vCPUs (AMD EPYC, Intel Xeon)."]}